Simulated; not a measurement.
{"formula": "HfIrZn11", "space_group": "C2/m", "property": "plasma frequency and Fermi velocity", "method": {"name": "r²SCAN", "program": "The DFT code and BoltzTraP2 26.3.1", "known_error": "In our tests on 28 metals, its plasma frequencies missed the measured ones by 13% in the median and were mostly too high, most of all in the magnets Fe and FeSn, at 1.7 and 2.6 times the measured."}, "notes": ["BoltzTraP2 interpolated the bands from 7251 irreducible k-points. The sums over the Fermi surface are at 300 K, without spin–orbit coupling. The plasma frequency is Drude's, unscreened. All electrons are taken to have one mean free path λ, which isn't calculated. Correlations that make electrons heavier are left out."], "structure": {"cell": {"a": 5.056, "b": 12.373, "c": 6.515, "beta": 111.3}, "sites": [["Hf", "2a", 0, 0, 0], ["Ir", "2c", 0, 0, 0.5], ["Zn", "2d", 0, 0.5, 0.5], ["Zn", "4e", 0.25, 0.25, 0], ["Zn", "8j", 0.1012, 0.3944, 0.2084], ["Zn", "8j", 0.1594, 0.1743, 0.3508]], "relaxed_in": "r²SCAN", "starting_structure": "a calculated one from the Alexandria database"}, "values": {"plasma_frequency_eV": 4.22, "rms_fermi_velocity_1e5_m_per_s": 5.98, "resistivity_times_mean_free_path_1e-16_ohm_m2": 17.5, "lowest_plasma_frequency_eV": 3.89, "highest_plasma_frequency_eV": 4.56, "resistivity_times_mean_free_path_along_best_axis_1e-16_ohm_m2": 15.5, "resistivity_times_mean_free_path_along_worst_axis_1e-16_ohm_m2": 20.0}, "ground_state": {"method": "r²SCAN", "program": "dft", "energy_above_hull_meV_per_atom": 72, "magnetic_order": "none"}, "notes_on_the_results": {"notes": ["The plasma frequency is 4.56 eV at 8° from the normal to the ab plane, 4.18 at 8° from a and 3.89 along b, with a root mean square of 4.22. On their own k-mesh, these sums have 0.28 states per eV and atom at the Fermi level.", "The resistivity times λ is 15.5 × 10⁻¹⁶ Ω m² at 8° from the normal to the ab plane, 17.7 at 8° from a and 20.0 along b, with a harmonic mean of 17.5."]}, "run_times": {"this_property": ["r²SCAN single point with band energies, 13 runs (13 atoms, 240 k-points): from 10 s (bands at 124 k-points) to 2.0 min (bands at 1,812 k-points) on 16 vCPUs, summing to 10 min.", "BoltzTraP2, band interpolation and Boltzmann transport, 4 runs (13 atoms, 7 bands): from 6 s (124 irreducible k-points) to 28 s (2,390 irreducible k-points) on 4 vCPUs (Intel Xeon), summing to 54 s.", "BoltzTraP2, band interpolation and Boltzmann transport (13 atoms, 7 bands, 7,251 irreducible k-points): 2.6 min on 32 vCPUs (AMD EPYC).", "Together these used 4.2 vCPU-hours."]}}